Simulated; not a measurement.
{"formula": "Ca2ZnGa3", "space_group": "Cm", "property": "optical response and colour of a metal", "method": {"name": "r²SCAN", "program": "dft", "known_error": "In our tests on 21 metals, its reflectance near 633 nm missed the measured one by 4 percentage points in the median, but by 19 to 28 in copper, TiN and AuAl₂, and in an earlier test by 38 in VN."}, "notes": ["The spectrum is that of independent particles, without local fields or spin–orbit coupling. The free electrons' damping isn't calculated, but taken as 0.1 eV. The transitions between bands are smeared by 0.1 eV, and their lifetimes, which would smooth peaks and dips, are left out.", "A reflectance is a flat surface's at normal incidence, and the colour is that of its mirror reflection in daylight. They and ε are means over polarisations. The film is free-standing and has that mean ε, and the sunlight is AM1.5G. The sphere is far smaller than the wavelength, and a value for a range is a mean over photon energy.", "The lowest plasmon is taken as the first energy at which ε₁ rises through zero with an ε₂ under 2, or under 5 if that zero is sharp. The strongest peak of energy loss can lie far higher. Over 8 eV ε₁ often grazes zero, so the plasmon can be many eV wide, and another zero could have counted. Its energy hasn't been tested against measurement."], "values": {"unscreened_plasma_energy_of_free_electrons_eV": 3.8, "least_unscreened_plasma_energy_over_polarisations_eV": 3.29, "polarisation_of_plasmon_and_onset": "in the direction in which the crystal conducts best", "lowest_plasmon_eV": 13.1, "interband_onset_eV": null, "reflectance_percent": {"450 nm": 60, "550 nm": 58, "633 nm": 53, "650 nm": 53}, "permittivity_at_633_nm": {"ε1": 8.3, "ε2": 25}, "interband_ε2": {"0.5 eV": 20, "0.75 eV": 20, "1 eV": 31, "1.25 eV": 19, "1.5 eV": 19, "2 eV": 25, "3 eV": 17, "5 eV": 4.8}, "colour_CIELAB": {"L*": 80, "a*": -3, "b*": -3, "C*": 4}, "sunlight_absorbed_by_an_opaque_piece_percent": 45, "daylight_through_a_10_nm_film_percent": 16, "width_of_hyperbolic_range_eV": 0.0, "absorption_of_a_small_sphere_in_water_um2_per_um3": {"400 to 700 nm": 11, "700 to 1350 nm": 4.9}, "mean_interband_ε2_from_800_to_2500_nm": 21}, "structure": {"cell": {"a": 10.563, "b": 4.453, "c": 7.32, "beta": 133.63}, "sites": [["Ca", "2a", 0, 0, 0], ["Ca", "2a", 0.086, 0, 0.5852], ["Zn", "2a", 0.376, 0, 0.1867], ["Ga", "2a", 0.3828, 0, 0.5746], ["Ga", "2a", 0.7022, 0, 0.3953], ["Ga", "2a", 0.7078, 0, 0.0141]], "relaxed_in": "r²SCAN", "starting_structure": "a calculated one from the Materials Project"}, "ground_state": {"method": "r²SCAN", "program": "dft", "energy_above_hull_meV_per_atom": 0, "magnetic_order": "none"}, "notes_on_the_results": {"notes": ["The free electrons' plasma energy is 3.80 eV (4.3 along b, 3.8 at 63° from c and 3.3 at 19° from a). The plasmon is given for light polarised in the direction in which the crystal conducts best. That polarisation's ε₁ first rises through zero at 0.82 eV, but with an ε₂ of 26 that is too damped to count as a plasmon. The lowest zero that is sharp, or has little loss, is the plasmon at 13.10 eV.", "Up to 8 eV, the mean ε₂ of the transitions between bands has local peaks of 31 at 1.0 eV and 29 at 2.3 eV. For light polarised in the direction in which the crystal conducts best, the ε₂ of the transitions between bands is already over 1 at 0.3 eV, the lowest energy that is looked at, so no onset is given. A clear window, in which it stays under 1 just above the plasmon, is looked for only where the plasmon lies under 5 eV.", "At 633 nm, depending on the polarisation, the reflectance runs from 51 to 56%, a contrast of 5 points.", "The absorption of a small sphere of it in water has no strong, clear peak between 0.5 and 5 eV, but rises to 109 μm² per μm³ by 5 eV. The sphere's plasmon needs ε₁ near −3.5 and a small ε₂.", "From 1.01 eV to 1.32 eV, ε₁ is negative for one polarisation and positive for another, and that is the widest of several such stretches. But to count as hyperbolic it has to be larger in size than ε₂ in both, and no such range is 0.05 eV wide. Within that stretch it comes nearest at 1.16 eV, where ε is −5.4 + 23i along b and 15 + 18i at 4° from c."]}, "run_times": {"this_property": ["r²SCAN single point with independent-particle optics (6 atoms, 500 k-points, 47 empty bands): 61 min on 4 vCPUs (AMD EPYC)."]}}